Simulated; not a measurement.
{"formula": "CaNi4Sb12", "space_group": "Im-3", "property": "relaxed structure and formation energy", "method": {"name": "r²SCAN", "program": "dft", "known_error": "On compounds other than oxides and halides in our tests, it missed measured formation enthalpies by 0.06 eV per atom and volumes by 1.6% on average. Its competing phases and elements may have used any of our builds. Put on one zero, their energies agreed within 0.13 meV per atom in nine of ten, but about one magnetic run in fifty ended in another state."}, "notes": ["A learned potential took the relaxation's first steps, and DFT finished it. No distortion of lower symmetry was looked for, except any that an order of spins or orbitals brings, so the crystal may be unstable against one.", "The values with spin–orbit coupling rest on a further run, with no atom moved. All the others leave it out.", "The hull is built from a list of measured and predicted phases of these elements, in the same method. Most of those were relaxed by a learned potential and then loosely by DFT, which in a few left the potential's cell as it was.", "In our tests the cohesive energies of 22 transition metals missed by 0.4 eV per atom on average, and a compound carries its elements' errors in proportion.", "The states at the Fermi level are averaged over about 0.1 eV.", "The formation energy is relative to fcc Ca, ferromagnetic fcc Ni and rhombohedral Sb.", "Our list of phases has no other structure of this formula, so none was compared."], "structure": {"cell": {"a": 9.266}, "sites": [["Ca", "2a", 0, 0, 0], ["Ni", "8c", 0.25, 0.25, 0.25], ["Sb", "24g", 0, 0.16, 0.3367]], "relaxed_in": "r²SCAN", "before_relaxation": {"source": "a calculated one from the Alexandria database", "space_group": "Im-3", "cell": {"a": 9.327}, "sites": [["Ca", "2a", 0, 0, 0], ["Ni", "8c", 0.25, 0.25, 0.25], ["Sb", "24g", 0, 0.1608, 0.3361]]}}, "values": {"formation_energy_eV_per_atom": -0.207, "energy_above_hull_meV_per_atom": 59, "cohesive_energy_eV_per_atom": 3.22, "band_gap_eV": 0.0, "states_at_fermi_level_per_eV_per_atom": 0.65, "unenhanced_sommerfeld_coefficient_mJ_per_K2_per_mol_of_atoms": 1.53, "density_g_per_cm3": 7.25, "volume_Å3_per_atom": 23.4, "magnetic_order": "none", "formation_energy_with_spin_orbit_eV_per_atom": -0.203, "band_gap_with_spin_orbit_eV": 0.0, "states_at_fermi_level_with_spin_orbit_per_eV_per_atom": 0.66, "dimensions_of_bonding": 3, "is_polar": false, "nearest_neighbours_Å": {"Ni–Sb": 2.59, "Ca–Sb": 3.45}, "neighbours": {"Ca": "12 Sb at 3.45 Å [distorted icosahedron]", "Ni": "6 Sb at 2.59 Å [octahedron, angles 85 to 95°]", "Sb": "2 Ni at 2.59 Å (127° apart), 2 Sb at 2.97 and 3.03 Å and 1 Ca at 3.45 Å"}, "lowest_mixture_of_other_formulas": [{"formula": "NiSb2", "space_group": "Pnnm", "share_of_atoms": 0.706, "formation_energy_eV_per_atom": -0.193, "structure_is_from": "the Materials Project"}, {"formula": "Sb", "share_of_atoms": 0.176}, {"formula": "CaSb", "space_group": "P-62m", "share_of_atoms": 0.118, "formation_energy_eV_per_atom": -1.098, "structure_is_by_analogy": true}], "energy_above_that_mixture_meV_per_atom": 59}, "notes_on_the_results": {"notes": ["The relaxed crystal is itself among the listed phases, one built by analogy with a form of CaFe₄Sb₁₂.", "No lower state came from starting with parallel or opposed spins."]}, "run_times": {"relaxation_and_ground_state": ["The learned potential PET-OMat, first guess at the structure, which DFT may not use (17 atoms): 7 s on 4 vCPUs (Intel Xeon).", "r²SCAN single point, 7 runs (17 atoms): from 8 s (5×5×5 k-mesh, light settings) to 43 s (5×5×5 k-mesh, spin-polarised, light settings) on 4 vCPUs, summing to 2.6 min.", "r²SCAN single point, 3 runs (spin-polarised, light settings): from 10 s to 29 s (both of those: 34 atoms, 54 k-points) on 16 vCPUs (AMD EPYC), summing to 54 s.", "r²SCAN relaxation (17 atoms, 5×5×5 k-mesh, 5 steps): 6 s on 16 vCPUs (AMD EPYC).", "r²SCAN single point with band energies (17 atoms, 5×5×5 k-mesh, bands at 35 k-points): 10 s on 16 vCPUs (AMD EPYC).", "r²SCAN single point with density of states (17 atoms, 4×4×4 k-mesh, 8×8×8 k-mesh for the density of states): 10 s on 16 vCPUs (AMD EPYC).", "r²SCAN+SOC single point with density of states (17 atoms, 4×4×4 k-mesh, 8×8×8 k-mesh for the density of states): 55 s on 16 vCPUs (Intel Xeon).", "Together these used 47 vCPU-minutes."]}}